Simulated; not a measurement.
{"fragment": "CH2NC(CH3)NC", "formula": "C4H5N2", "face": "Ir(111)", "about": "Part of a network of reactions for the thermal atomic layer deposition of Ir on itself. The slab was cut from the crystal at rev-vdW-DF2's lattice (a = 3.859 Å), and is 11.1 Å thick, with its lowest 67% of atoms held. In rev-vdW-DF2's tests of this slab with Cl, CO and an adatom, a finer k-mesh than the energies' moved an energy of adsorption by up to 0.02 eV (1.0%), a wider cell (where the site was the same) by 0.05 eV (2.3%), and more held layers by 0.06 eV (2.9%), where the percentages are of those energies' mean size.", "method": "Plane-wave PAW DFT. rev-vdW-DF2 made the structures and vibrations, from starts that learned potentials proposed, and r²SCAN+rVV10, optB88-vdW and RPBE are single points on those structures. optB88-vdW is close kin to rev-vdW-DF2, so their agreement shows little, and RPBE has no dispersion, so it binds large fragments too weakly. A star marks what is adsorbed. Each fragment is alone in its cell on a clean face, where a film that grows is crowded and rough. Energies are electronic, with no zero-point energy unless they say so. The slab is Ir96, with its lowest 64 atoms held, in a cell of 1.03 nm² by 30 Å, with a dipole correction. Its k-mesh is 2×2 shifted for structures and 3×3 shifted for energies, which are extrapolated from a Gaussian smearing of 0.2 eV. Each energy had a search for lower electronic states. rev-vdW-DF2's also tested for a magnet, and the other methods have spin only where it found one. Free molecules and solids were relaxed in rev-vdW-DF2 too, in cells and meshes of their own, and each method has one cutoff for them and the slab. Atoms count as bonded within 1.22 times the sum of their covalent radii plus 0.1 Å, and hollows of different stacking aren't told apart. Wavenumbers are with the slab held still, so by the reduced mass the stretch of a bond to one of its atoms is too low, by up to about half where that atom is much the lighter.", "search": "The learned potential PET-MAD relaxed 112 starts, which were made by docking it at random sites. It then tried 96 changes to the lowest. Another learned potential relaxed 144 more starts. DFT relaxed 3 of the proposed structures.", "known_errors": ["Against 9 binding energies of H, O and small molecules on Ru, Rh and Ir, derived from measurements, the mean absolute error was 0.33 eV (29% of the mean size) in rev-vdW-DF2, 0.49 (43%) in r²SCAN+rVV10, 0.33 (29%) in optB88-vdW and 0.29 (25%) in RPBE. In rev-vdW-DF2, all of them were too strong. RPBE's error is mostly that of NH₃ and two alkanes, which it binds too weakly or not at all. In rev-vdW-DF2, 7 differences between them of over 0.2 eV (0.61 on average) were 25% off, and 100% had the right sign. So rev-vdW-DF2 missed our pass mark (0.2 eV and 25%, with differences under 50% off and 85% right in sign). Trends between faces are barely tested. No measured case had a halogen, a precursor or a large ligand, or was on Mo or a compound.", "A random 75 early fragments were searched again, about three times as hard and from another seed. In rev-vdW-DF2 that found a state over 0.1 eV lower (3% of a mean formation energy) in 6 of them, by at most 0.8 eV. The larger ones among them had had about 50 to 65 starts on PET-MAD, where later ones have 112."], "first_starts_that_became_something_else_on_PET-MAD": {"cyclo[C(CH3)NCCH2N]*": 1}, "formation_energy_eV": {"reaction": "4 CH4(g) + 2 NH3(g) → CH2NC(CH3)NC* + 8.5 H2(g)", "rev-vdW-DF2": 3.95, "r²SCAN+rVV10": 4.43, "optB88-vdW": 3.97, "RPBE": 5.93, "range": "1.98 eV, 43% of their mean size (0.48 eV without RPBE)", "signs": "agree"}, "in_rev-vdW-DF2": {"bonded": "C to 3 Ir; N to 1 Ir; C to 1 Ir", "bonds_to_the_slab_Å": {"C1–Ir(s)": [1.99, 2.06, 2.14], "N8–Ir(s)": [2.02], "C9–Ir(s)": [2.12]}, "own_bonds_Å": {"C1–N2": 1.32, "N2–C3": 1.34, "C3–C4": 1.49, "C3–N8": 1.34, "N8–C9": 1.44}, "bader_charge_e": -0.51, "bader_charges_e": {"C1": 0.2, "N2": -1.11, "C3": 1.01, "C4": 0.04, "N8": -1.06, "C9": 0.22}, "work_function_eV": {"clean": 5.75, "with_it": 4.85}, "d_band_centre_of_the_bonded_atoms_when_clean_eV": -2.13, "largest_move_of_a_slab_atom_Å": 0.18, "wavenumbers_cm-1": "68 112 152 180 213 267 274 341 425 476 518 576 626 671 685 865 985 1011 1060 1117 1126 1291 1344 1360 1396 1413 1433 1439 2919 2947 2981 3011 3067", "poses_and_their_eV_above_it_on_the_structures_mesh": [["C to 3 Ir; N to 1 Ir; C to 1 Ir", 0.0], ["C to 3 Ir; N to 1 Ir; C to 1 Ir", 0.09], ["C to 1 Ir (×2); N to 1 Ir", 0.39]], "structure_Å": "C1 0.00 0.00 1.35; N2 -0.16 0.14 2.65; C3 -0.50 1.38 3.02; C4 -0.91 1.70 4.42; H5 -2.01 1.78 4.47; H6 -0.49 2.66 4.75; H7 -0.59 0.89 5.08; N8 -0.50 2.33 2.06; C9 -1.09 3.64 2.14; H10 -0.39 4.38 2.57; H11 -2.04 3.64 2.70; Ir(s) -1.46 -0.67 0.06; Ir(s) 1.38 -0.68 0.09; Ir(s) -0.05 1.78 0.17; Ir(s) -1.41 4.12 0.10"}, "run_times": ["a search for a fragment's poses with the learned potential PET-MAD (107 atoms): 674 s on 16 vCPUs (AMD EPYC).", "relaxations with a learned potential, and not DFT (107 atoms): 21 s on one shared H100.", "rev-vdW-DF2 relaxation of a slab, 4 runs (96 to 107 atoms): 58 to 434 s each on 16 vCPUs (AMD EPYC, Intel Xeon).", "rev-vdW-DF2 single point on a slab, with a search for lower electronic states, 3 runs (96 to 107 atoms): 37 to 573 s each on 16 vCPUs (AMD EPYC).", "r²SCAN+rVV10 single point on a slab, with a search for lower electronic states, 2 runs (96 to 107 atoms): 276 to 993 s each on 16 vCPUs (AMD EPYC, Intel Xeon).", "optB88-vdW single point on a slab, with a search for lower electronic states, 2 runs (96 to 107 atoms): 70 to 138 s each on 16 vCPUs (AMD EPYC, Intel Xeon).", "RPBE single point on a slab, with a search for lower electronic states, 2 runs (96 to 107 atoms): 52 to 930 s each on 16 vCPUs (AMD EPYC, Intel Xeon).", "rev-vdW-DF2 force constants of an adsorbate by finite differences in the DFT code, 2 runs (107 atoms): 1,074 to 8,038 s each on 16 vCPUs (Intel Xeon)."]}